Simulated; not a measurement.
{"formula": "BaAu2S2", "space_group": "I4_1/amd", "property": "vacancy", "of": {"defect": "Ba vacancy", "charge": 0}, "method": {"name": "r²SCAN+rVV10 supercell, relaxed in a fixed cell", "program": "dft", "known_error": "In 25 pure metals the vacancy's energy was 0.3 eV from the measured one on average and up to 1.1 eV off, and five vacancies other than O's in compounds with a gap were 0.2 to 1.1 eV too low; no alloy or metallic compound was checked, and of magnetic compounds only two oxides, whose O vacancies were 0.3 and 0.9 eV too high."}, "notes": ["It is in a supercell of 60 atoms that repeats every 12.0 Å.", "In the compound the chemical potential of Ba is at most its element's, and wherever it is lower, the vacancy costs less by as much.", "This functional tends to spread holes that may really be localised, with a distortion and a deep level, and no starting structure was made to localise a single one.", "Only the neutral defect was calculated, though in a crystal with a gap a charged one may cost less.", "The values leave out spin–orbit coupling.", "The remaining notes are on the crystal's structure and ground state.", "The gap in r²SCAN+rVV10 is typically 20 to 30% too narrow, by our tests."], "structure": {"origin_choice": 2, "cell": {"a": 6.411, "c": 12.801}, "sites": [["Ba", "4a", 0, 0.75, 0.125], ["Au", "8d", 0, 0, 0.5], ["S", "8e", 0, 0.25, 0.1201]], "relaxed_in": "r²SCAN+rVV10", "starting_structure": "a measured one from the Crystallography Open Database"}, "values": {"formation_energy_with_its_atom_put_in_its_element_eV": 7.14, "the_same_with_no_atom_moved_eV": 7.3, "element_as": "bcc Ba (space group Im-3m)", "change_of_net_moment_muB": 0.0}, "ground_state": {"method": "r²SCAN+rVV10", "program": "dft", "energy_above_hull_meV_per_atom": 0, "magnetic_order": "none"}, "notes_on_the_results": {"notes": ["Relaxing moves the nearest atoms: 6 S by 0.06 Å outwards on average.", "The crystal's gap in r²SCAN+rVV10 is 1.79 eV, and the vacancy leaves 2.0 holes in the valence band or near it. Electrons or holes crowd the band of so small a cell, and an estimate of that, 0.03 eV, has been taken off the energy.", "A learned potential (PET-OMat) gave DFT its first guess, and found no other low minimum by pushing the atoms around this vacancy. Three further starting structures for DFT had a new bond between two of the vacancy's anions. Those gave no clearly lower form. Also relaxed: the same site from a starting structure with bonded anions, 0.78 eV higher (its largest move is S's 1.25 Å and its shortest new contact is S–S at 2.28 Å). A hybrid might put the form with bonded anions lowest, since a functional without exact exchange favours holes that are spread out. HSE with 34.5% exact exchange and spin–orbit coupling puts the Te–Te pair of CdTe's Cd vacancy 0.52 eV under the tetrahedral form (Kavanagh et al., arXiv:2103.00984)."]}, "run_times": {"this_property": ["The learned potential PET-OMat, relaxations of a supercell with a vacancy (59 atoms, 1 defect position): 63 s on 16 vCPUs (AMD EPYC).", "r²SCAN+rVV10 relaxation in a fixed cell, 5 runs (4 k-points): from 17 s (60 atoms, 5 steps) to 81 s (59 atoms, 8 steps) on 16 vCPUs, summing to 4.4 min.", "r²SCAN+rVV10 single point, 10 runs (59 atoms): from 19 s to 88 s (both of those: 4 k-points, spin-polarised) on 16 vCPUs, summing to 8.8 min.", "r²SCAN+rVV10 single point, 2 runs (10 atoms): 10 s (24 k-points) and 29 s (72 k-points) on 4 vCPUs (Intel Xeon).", "Together these used 3.9 vCPU-hours.", "Its runs, timed or not, include those on the perfect crystal, but not any shared ones behind its element's energy."]}}